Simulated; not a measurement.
{"formula": "Sc6OsTe2", "space_group": "P-62m", "property": "relaxed structure and formation energy", "method": {"name": "r²SCAN", "program": "dft", "known_error": "On compounds other than oxides and halides in our tests, it missed measured formation enthalpies by 0.06 eV per atom and volumes by 1.6% on average. Its competing phases and elements may have used any of our builds. Put on one zero, their energies agreed within 0.13 meV per atom in nine of ten, but about one magnetic run in fifty ended in another state."}, "notes": ["A learned potential took the relaxation's first steps, and DFT finished it. No distortion of lower symmetry was looked for, except any that an order of spins or orbitals brings, so the crystal may be unstable against one.", "The values with spin–orbit coupling rest on a further run, with no atom moved. All the others leave it out.", "The hull is built from a list of measured and predicted phases of these elements, in the same method. Most of those were relaxed by a learned potential and then loosely by DFT, which in a few left the potential's cell as it was.", "In our tests the cohesive energies of 22 transition metals missed by 0.4 eV per atom on average, and a compound carries its elements' errors in proportion.", "The states at the Fermi level are averaged over about 0.1 eV.", "A label such as Sc1 counts that element's sites, in the structure's order.", "The formation energy is relative to hcp Sc (ferromagnetic in r²SCAN, unlike the real metal; the moments lower that metal by about 40 meV per Sc atom), hcp Os and trigonal Te.", "Our list of phases has no other structure of this formula, so none was compared."], "values": {"formation_energy_eV_per_atom": -0.783, "energy_above_hull_meV_per_atom": 0, "cohesive_energy_eV_per_atom": 4.88, "band_gap_eV": 0.0, "states_at_fermi_level_per_eV_per_atom": 0.85, "unenhanced_sommerfeld_coefficient_mJ_per_K2_per_mol_of_atoms": 2.01, "density_g_per_cm3": 5.94, "volume_Å3_per_atom": 22.22, "magnetic_order": "none", "formation_energy_with_spin_orbit_eV_per_atom": -0.777, "band_gap_with_spin_orbit_eV": 0.0, "states_at_fermi_level_with_spin_orbit_per_eV_per_atom": 0.84, "dimensions_of_bonding": 3, "is_polar": false, "nearest_neighbours_Å": {"Sc–Os": 2.67, "Sc–Te": 3.01}, "neighbours": {"Sc1": "1 Os at 2.96 Å, 4 Te at 3.09 Å and 6 Sc (4 at 3.23 and 2 at 3.51 Å)", "Sc2": "2 Os at 2.67 Å (93° apart), 2 Te at 3.01 Å and 8 Sc (2 at 3.18, 4 at 3.23 and 2 at 3.51 Å)", "Os": "9 Sc (6 at 2.67 and 3 at 2.96 Å) [tricapped trigonal prism]", "Te": "9 Sc (3 at 3.01 and 6 at 3.09 Å)"}, "shortest_distances_of_other_pairs_Å": {"Os–Os": 3.88}, "lowest_mixture_of_other_formulas": [{"formula": "Sc4OsTe", "space_group": "Pnma", "share_of_atoms": 0.667, "formation_energy_eV_per_atom": -0.703, "structure_is_from": "Alexandria"}, {"formula": "Sc2Te", "space_group": "Pnma", "share_of_atoms": 0.333, "formation_energy_eV_per_atom": -0.924, "structure_is_from": "the Materials Project"}], "energy_above_that_mixture_meV_per_atom": -7}, "measured": ["Measured at an unlisted temperature: a = 7.627 Å and c = 3.864 Å (Inorganic Chemistry 43, 436, 2004; COD 4344168). The relaxed volume is 2.7% larger. In the measured cell, the relaxed fractional coordinates put every atom within 0.04 Å of its measured place.", "The measured superconducting critical temperature is about 2 K (quoted by Yuchi et al., arXiv:2410.16684, 2024).", "Measured: volume 21.63 Å³/atom (diffraction)."], "structure": {"cell": {"a": 7.713, "c": 3.881}, "sites": [["Sc", "3f", 0.3832, 0, 0], ["Sc", "3g", 0.7619, 0, 0.5], ["Os", "1a", 0, 0, 0], ["Te", "2d", "1/3", "2/3", 0.5]], "relaxed_in": "r²SCAN", "before_relaxation": {"source": "a measured one from the Crystallography Open Database", "space_group": "P-62m", "cell": {"a": 7.627, "c": 3.864}, "sites": [["Sc", "3f", 0.3874, 0, 0], ["Sc", "3g", 0.7614, 0, 0.5], ["Os", "1a", 0, 0, 0], ["Te", "2d", "1/3", "2/3", 0.5]]}}, "notes_on_the_results": {"notes": ["Through its 4 Te, Sc1 shares edges with 8 Sc, and corners with 16 Sc (Sc–Te–Sc 64 to 141°). Through its 2 Te, Sc2 shares edges with 2 Sc, and corners with 12 Sc (Sc–Te–Sc 64 to 141°). That count leaves out Os.", "The relaxed crystal is itself among the listed phases, one from the Materials Project, and the Materials Project or the COD lists a sample in its space group.", "No lower state came from starting with parallel or opposed spins."]}, "run_times": {"relaxation_and_ground_state": ["r²SCAN single point, 17 runs (9 atoms): from 10 s (225 k-points, light settings) to 76 s (225 k-points, spin-polarised, light settings) on 4 vCPUs (AMD EPYC), summing to 8.0 min.", "r²SCAN single point, 2 runs (18 atoms, spin-polarised, light settings): 30 s (5×5×5 k-mesh) and 42 s (162 k-points) on 16 vCPUs (AMD EPYC).", "r²SCAN relaxation (9 atoms, 250 k-points, 4 steps): 18 s on 4 vCPUs (AMD EPYC).", "r²SCAN single point with band energies (9 atoms, 250 k-points, bands at 128 k-points): 11 s on 16 vCPUs (AMD EPYC).", "r²SCAN single point with density of states (9 atoms, 128 k-points, 1,024-point k-mesh for the density of states): 19 s on 4 vCPUs (AMD EPYC).", "r²SCAN+SOC single point with density of states (9 atoms, 128 k-points, 1,024-point k-mesh for the density of states): 29 s on 16 vCPUs (AMD EPYC).", "Together these used 64 vCPU-minutes."]}}